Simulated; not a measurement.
{"formula": "RbKFe4S6", "space_group": "Amm2", "property": "band gap", "method": {"name": "HSE06, without phonons or spin–orbit coupling", "program": "dft", "known_error": "In our tests on 44 magnetic insulators of 3d metals, HSE06 missed the measured gap, mostly an edge of absorption, by 0.7 eV on average, and was usually too wide."}, "notes": ["Whether the gap is direct is judged in the zone of the magnetic cell, which is twice as large as the crystal's primitive cell and folds its bands.", "HSE06 can open a false gap in a magnetic chalcogenide, pnictide or intermetallic compound of V, Cr, Fe, Co or Ni that is really a metal, or make a real gap far too wide: in one of our tests three times the measured one.", "Excitations within a partly filled d shell can absorb light far below this gap.", "The remaining notes are on the crystal's structure and ground state.", "r²SCAN can choose the wrong magnetic order, or give one to a crystal that really has none."], "structure": {"cell": {"a": 5.479, "b": 9.154, "c": 11.313}, "sites": [["Rb", "2a", 0, 0, 0], ["K", "2b", 0.5, 0, 0.3416], ["Fe", "8f", 0.2499, 0.1459, 0.6697], ["S", "2a", 0, 0, 0.5551], ["S", "2b", 0.5, 0, 0.7846], ["S", "4d", 0, 0.2211, 0.2787], ["S", "4e", 0.5, 0.2269, 0.0567]], "relaxed_in": "r²SCAN", "starting_structure": "a calculated one from the Materials Project"}, "values": {"band_gap_eV": 2.5, "gap_type": "direct", "least_direct_gap_eV": 2.5}, "ground_state": {"method": "r²SCAN", "program": "dft", "energy_above_hull_meV_per_atom": 1, "band_gap_eV": 1.38, "magnetic_order": "antiferromagnetic"}, "run_times": {"this_property": ["HSE06 single point with band energies (24 atoms, 16 k-points, bands at 7 k-points, spin-polarised): 2.6 min on 32 vCPUs (Intel Xeon)."]}}